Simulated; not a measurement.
{"film": "amorphous In–Ga oxide (In:Ga = 1:1)", "defect": "an oxygen vacancy", "series": "Oxygen vacancies in amorphous In–Ga oxide (In:Ga = 1:1), from site to site", "method": "Plane-wave PAW DFT in our DFT code, at the one k-point (¼, ¼, ¼) and at the film's own fixed lattice. r²SCAN found the structures, with the middle of a smooth cutoff at 330 eV in the searches and then at 540 eV. HSE06, DD-PBE0 and HISS are single points at those structures, at 510 eV. DD-PBE0 has 1/ε∞ = 0.275 of exact exchange, by the film's calculated ε∞, and HISS is a double range-separated hybrid. An even number of electrons was relaxed without spin, and then tested for a lower magnetic state in r²SCAN, but in the hybrids only at saddles with a narrow gap. \"HSE06, relaxed\" is no single point, but has each structure converged again in HSE06. At each charge DFT relaxed starting structures about the site, and for a full shell that stayed there a learned potential proposed more. The lowest form at the site was taken, which needn't be the lowest in the cell. Where hops were searched, it then settled, step by step, into any lower minimum that it reaches with its electrons kept, either over less than 0.2 eV or, if that minimum is no hop away, by a way no higher than its lowest hop. Values are for the settled form unless they say otherwise. A vacancy lies at that O site of the perfect film which is left over when all O are matched to those by the least movement, so it can move while trapped electrons stay on some of the same metals. An ionised one often settles at another site, and its main level then includes that move. Annealing, which wasn't done, would let an ionised one find lower sites and the glass close up further about it, and so raise its levels. A formation energy has the Fermi level at the conduction edge, counts O from ½O₂ and H from ½H₂ at rest, and has Kumagai and Oba's correction for a charge's images. A level (q/q′) is the Fermi level at which those charges tie. Levels are counted from the same method's conduction edge in the perfect cell, with its atoms at rest, so a negative one is in the gap and a positive one in the band. That edge is at Γ, from a 2×2×2 mesh. Electrons that spread over more than a quarter of the atoms are the band's, and give no value. Atoms' shares and charges, lengths and harmonic wavenumbers are r²SCAN's. A free energy adds the ideal gas and three modes for each atom that comes or goes, and no other change in the film's vibrations or edges. To see whether the glass itself had relaxed, each full shell's form was undone, with any missing O put back in the best of up to 25 holes. A form one hop away wasn't, and may include such a gain. It's the end of one of the lowest few hops, and others may end lower. In, Ga and Zn count as bonded to O within 2.65, 2.35 and 2.5 Å, and to H within 2.45, 2.2 and 2.25. A bond to O is broken or made if it passes that by 0.15 Å on both sides. Coordinates are in Å from the O, the vacant site, the H or the middle of two H.", "film's_making": "The film is modelled by 8 cubic, periodic and stoichiometric cells of 180 atoms, with no surface and no hydrogen of their own. A learned potential cooled each from a melt, at 10 K/ps from 1,900 to 700 K, at no pressure. r²SCAN relaxed the cells to zero pressure, though a cube keeps a shear stress of about 1 GPa, and aged them: it put a vacancy (neutral, and +2) or a proton at each O, or a hydride beside each metal atom, relaxed, undid that and relaxed again, and kept any form that was over 0.04 eV lower with no O–O or metal–metal bond. A wider search can still find lower ones. A sputtered or ALD film isn't made so, and its structure may differ.", "known_errors": "At 34 sites r²SCAN's search was repeated with twice the effort and another seed. Of their 60 forms, 49 kept their energy within 0.05 eV. Seven came out lower, by up to 0.4 eV (about 30% of r²SCAN's gap), and four higher, by up to 0.75. Forms in five compositions were relaxed again in cells eight times as large, in r²SCAN at the lower cutoff and with no new search. Some bare vacancies then gave their electrons to the band, and fell by 0.4 to 1.5 eV (30% of r²SCAN's gap or more), so the small cell can hold forms that a film wouldn't. They were all three neutral ones whose filled level lay within 0.3 eV of the conduction edge, three of 13 from there to 0.7, and seven of nine at +1 within 0.6, but none of 13 deeper forms. With electrons kept at the defect, 39 levels moved by 0.05 eV (root mean square; 4% of that gap), and 81 formation energies by 0.06, but 20 others, in which more than five atoms move over 0.5 Å, by 0.18 (15%). At the same structures, 16 r²SCAN levels differed in VASP by 0.04 eV, and 40 formation energies by 0.07 (root mean squares; 3 and 5% of the gap). From each method's conduction edge, 29 levels lay on average 0.57 eV higher in r²SCAN than in the RPA with G₀W₀'s edge, and 0.40 higher in HSE06 (19 and 14% of G₀W₀'s gap). DD-PBE0's and HISS's differed from the RPA's by 2 and 5% of it (root mean squares), though their gaps are 17% wider. Where the ionised vacancy barely stays at its site, how far it settles depends on the search. ", "lab_check": "We found no measured thermodynamic level or formation energy of this defect in an amorphous film, so those and their trends with composition are unchecked. In crystalline ZnO, each method makes the vacancy deep, with no stable +1 charge, as is observed. Its filled level's depth there was 32% (1.0 eV) less than its absorption peak's energy in HSE06, which misses our bar of 0.8 eV, and 9 to 11% less in DD-PBE0 and HISS. With no bar set, 53 neutral vacancies' filled levels in amorphous InGaZnO₄ were compared with the mean optical depths of states in two sorts of transistor, which were put down to vacancies only by comparison with DFT. On average HSE06's were 17 and 31% too shallow, DD-PBE0's 36 and 13% too deep, and HISS's within 15%. HSE06's gap of amorphous InGaZnO₄ is 21% under measured ones, and DD-PBE0's and HISS's are 8 to 9% over.", "cell": {"atoms": "In36 Ga36 O108", "side_Å": 13.2, "film's_density_g/cm³": 6.02}, "site": "cell 3, site 111 (InGa2), an O that was chosen at random, apart from its cell's others", "that_O_in_the_perfect_film": {"its_metals_(and_how_many_O_each_has)": "Ga at 1.84 Å (4 O), Ga at 1.84 Å (4 O), In at 2.18 Å (6 O)", "Bader_charge_e": -1.32, "electron's_potential_energy_over_the_mean_at_O_eV": -0.13, "atoms_within_3.5_Å_xyz": "O 0.00 0.00 0.00; Ga -0.49 -1.71 0.47; Ga 0.39 0.63 -1.69; In -1.07 0.97 1.63; O -1.33 -1.05 2.12; O 2.18 0.03 -1.72; O -2.75 0.75 0.26; O -0.79 0.05 -2.96; O 0.89 2.40 -1.73; O 0.71 -2.61 1.49; O -1.51 -2.63 -0.71; O -1.25 2.89 0.55; O 0.45 1.47 2.94; O 2.65 2.15 0.69"}, "cell's_gap_eV": {"r²SCAN": 1.75, "HSE06": 2.8, "DD-PBE0": 3.75, "HISS": 3.79, "HSE06, relaxed": 2.83}, "calculated_static_permittivity_in_the_correction": 12.9, "charges": [{"charge": "+2", "starting_structures": "28, of which 4 went to another place or bonding", "film's_change": {"furthest_move": "O by 1.65 Å", "move_over_0.5_Å": "8 O, 3 Ga and 4 In", "bonds_broken": "5 In–O and 4 Ga–O", "bonds_made": "6 In–O and 3 Ga–O"}, "atoms_within_3.5_Å_xyz": "O 0.99 -0.92 -1.06; Ga -0.15 -1.86 0.05; O -0.87 -1.00 1.52; In -1.34 0.93 1.83; Ga 0.63 0.03 -2.58; O -2.82 0.70 0.27; O 1.58 1.53 -2.09; O -1.34 2.80 0.51; O -1.48 -2.65 -0.90; O 0.89 -2.78 1.25; O 0.39 1.94 2.50; In 0.70 3.27 0.72; O 2.58 2.16 0.67; Ga 3.08 1.36 -0.94", "formation_energy_eV": {"r²SCAN": 3.59, "HSE06": 3.71, "DD-PBE0": 4.5, "HISS": 4.59, "HSE06, relaxed": 3.78}, "of_which_the_images'_correction_in_r²SCAN_eV": 0.32, "a_lower_form_one_hop_away": {"hop": "the vacancy moves", "barrier_in_r²SCAN_eV": 1.51, "formation_energy_eV": {"r²SCAN": 3.01, "HSE06": 3.24, "DD-PBE0": 4.1, "HISS": 4.38, "HSE06, relaxed": 3.33}}}, {"charge": "+1", "starting_structures": "5, of which 1 gave electrons to the conduction band", "trapped_electrons": {"of_the_highest_filled_level": "Ga with 3 O has 28% (and gains 0.47 e), In with 5 O has 13% (and gains 0.21 e)", "closest_of_those_metals": "Ga–In at 3.22 Å, against 3.64 in the perfect film"}, "film's_change": {"furthest_move": "O by 1.24 Å", "move_over_0.5_Å": "7 O and 4 Ga", "bonds_broken": "2 In–O and 4 Ga–O", "bonds_made": "2 In–O and 2 Ga–O"}, "trapped_electrons'_Kohn–Sham_level_eV": {"r²SCAN": -0.62, "HSE06": -1.14, "DD-PBE0": -1.99, "HISS": -1.73, "HSE06, relaxed": -1.2}, "formation_energy_eV": {"r²SCAN": 4.55, "HSE06": 4.53, "DD-PBE0": 4.95, "HISS": 5.19, "HSE06, relaxed": 4.57}, "of_which_the_images'_correction_in_r²SCAN_eV": 0.07}, {"charge": "0", "starting_structures": "27, of which 2 gave electrons to the conduction band", "trapped_electrons": {"of_the_highest_filled_level": "Ga with 3 O has 19% (and gains 0.63 e), Ga with 3 O has 17% (and gains 0.58 e)", "closest_of_those_metals": "Ga–Ga at 2.58 Å, against 3.30 in the perfect film"}, "film's_change": {"furthest_move": "O by 1.00 Å", "move_over_0.5_Å": "1 O", "bonds_broken": "1 In–O and 1 Ga–O", "bonds_made": "1 In–O and 2 Ga–O"}, "atoms_within_3.5_Å_xyz": "Ga -0.35 -1.48 0.17; Ga 0.29 0.38 -1.51; In -1.16 1.02 1.75; O -1.24 -1.01 1.87; O -2.64 0.72 0.17; O 2.18 -0.07 -1.67; O 0.83 2.18 -1.60; O 0.78 -2.48 1.29; O -1.55 -2.55 -0.77; O -0.82 0.03 -2.99; O -1.24 2.89 0.59; O 0.45 1.48 2.93; O 2.69 2.10 0.72; In 0.82 3.40 0.05", "trapped_electrons'_Kohn–Sham_level_eV": {"r²SCAN": -1.18, "HSE06": -1.86, "DD-PBE0": -2.73, "HISS": -2.52, "HSE06, relaxed": -1.84}, "formation_energy_eV": {"r²SCAN": 4.1, "HSE06": 3.99, "DD-PBE0": 4.06, "HISS": 4.52, "HSE06, relaxed": 4.0}, "a_lower_form_one_hop_away": {"hop": "the vacancy moves", "barrier_in_r²SCAN_eV": 1.05, "formation_energy_eV": {"r²SCAN": 3.36, "HSE06": 3.1, "DD-PBE0": 3.14, "HISS": 3.44, "HSE06, relaxed": 3.06}}}], "level_(+2/0)_from_the_conduction_edge_eV": {"r²SCAN": 0.25, "HSE06": 0.14, "DD-PBE0": -0.22, "HISS": -0.04, "HSE06, relaxed": 0.11}, "that_level_with_the_lower_forms_one_hop_away_eV": {"r²SCAN": 0.17, "HSE06": -0.07, "DD-PBE0": -0.48, "HISS": -0.47, "HSE06, relaxed": -0.13}, "stable_charge_at_the_conduction_edge,_before_any_hop": {"r²SCAN": "+2", "HSE06": "+2", "DD-PBE0": "0", "HISS": "0", "HSE06, relaxed": "+2"}, "those_methods_agree_on_it": false, "levels_with_every_charge_at_the_chosen_site_eV": {"(+2/+1)": {"r²SCAN": 0.96, "HSE06": 0.81, "DD-PBE0": 0.45, "HISS": 0.6, "HSE06, relaxed": 0.79}, "(+1/0)": {"r²SCAN": -0.45, "HSE06": -0.53, "DD-PBE0": -0.89, "HISS": -0.68, "HSE06, relaxed": -0.56}}, "correlation_energy_U_there,_the_second_electron's_level_less_the_first's_eV": {"r²SCAN": -1.41, "HSE06": -1.35, "DD-PBE0": -1.34, "HISS": -1.28, "HSE06, relaxed": -1.35}, "notes": ["At charge +2, the film doesn't go back once the defect is undone, but in r²SCAN stays 0.11 eV over where it began.", "At charge 0, the film doesn't go back once the defect is undone, but in r²SCAN stays 0.11 eV over where it began.", "In HSE06 and relaxed HSE06, the other charge is the stable one after that hop."], "note_on_the_runs": "A run of rough relaxations has up to four, with the time of all and the steps of the longest.", "run_times": ["rough r²SCAN relaxations of a search, in our DFT code, 38 runs (179 to 180 atoms): 62 to 833 s each on 8 vCPUs (AMD EPYC, Intel Xeon).", "relaxations with a learned potential, and not DFT, 2 runs (179 atoms): 8 to 9 s each on one shared H100.", "r²SCAN relaxation and single point, in our DFT code, 5 runs (179 to 180 atoms): 253 to 427 s each on 8 vCPUs (AMD EPYC, Intel Xeon).", "single points in HSE06, DD-PBE0, HISS, with the search for lower states, in our DFT code, 3 runs (179 to 180 atoms): 42 to 48 s each on one H200.", "HSE06 relaxation and single point, in our DFT code, 3 runs (179 to 180 atoms): 23 to 30 s each on one H200.", "rough r²SCAN relaxations of a search, in our DFT code, 3 runs (179 atoms): 161 to 553 s each on 4 vCPUs (AMD EPYC, Intel Xeon).", "single points in HSE06, DD-PBE0, HISS, with the search for lower states, in our DFT code (179 atoms): 219 s on one H100.", "HSE06 relaxation and single point, in our DFT code (179 atoms): 1,987 s on 16 vCPUs (AMD EPYC).", "the molecule O₂ in each method, in our DFT code (2 atoms): 256 s on 8 vCPUs (AMD EPYC).", "r²SCAN force constants by finite differences, in our DFT code (180 atoms): 475 s on 8 vCPUs (Intel Xeon).", "r²SCAN relaxation and single point, in our DFT code (180 atoms): 14 s on one H200.", "single points in r²SCAN, HSE06, DD-PBE0, HISS, with the search for lower states, in our DFT code (180 atoms): 140 s on one H200.", "single points in HSE06, with the search for lower states, in our DFT code (180 atoms): 39 s on one H200."]}